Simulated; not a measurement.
{"formula": "Bi3CrSe6", "space_group": "P2_1/m", "property": "magnetic ground state among collinear orders", "method": {"name": "r²SCAN+rVV10", "program": "dft", "known_error": "On insulators without a U in our tests, it told rightly whether a magnet has a net moment or is an antiferromagnet in 124 of 135, missed measured ordered moments by 0.4 μB on average, and gave an order to 9 of 22 that really have none. Its competing phases and elements may have used any of our builds. Put on one zero, their energies agreed within 0.13 meV per atom in nine of ten, but about one magnetic run in fifty ended in another state."}, "notes": ["The moments are spins alone, and a site's is that within a sphere whose radius is about 0.4 of its atom's shortest bond.", "A label such as Se1 counts that element's sites, in the structure's order.", "The values with spin–orbit coupling rest on a further run, with no atom moved and the spins started along c. All the others leave it out.", "The ground state's band edges weren't searched for again with spin–orbit coupling, so its gap with that may be too wide. The ground state's two gaps alone don't show whether spin–orbit coupling has inverted the bands.", "Without spin–orbit coupling, the gap in r²SCAN+rVV10 of a compound of Pb, Bi or Po can be far wider than the real one, as it is in PbTe and Bi₂Te₃.", "With spin–orbit coupling a gap in r²SCAN+rVV10 is usually too narrow, unless the bands are inverted, so it needn't be nearer the real one than the gap without."], "caution": "Some of these results are doubtful; see the notes after them.", "values": {"magnetic_order": "antiferromagnetic", "kind_of_order_is_decided_in_this_method": false, "net_moment_μB_per_formula_unit": 0.0, "site_moments_μB": {"Cr": [2.95, -2.95], "Se1": [0.12, -0.12], "Se3": [0.03, -0.03], "Se4": [0.08, -0.08], "Se6": [0.03, -0.03]}, "with_spin_orbit": {"sizes_of_spin_moments_μB": {"Cr": 2.95}}, "without_it_on_the_same_k_points": {"sizes_of_spin_moments_μB": {"Cr": 2.95}}, "list_of_orders": [{"order": "the ground state's order (spins opposed in none of the Cr–Cr pairs at 3.76 Å, none at 10.08 Å and all at 11.22 Å)", "energy_meV_per_magnetic_atom": -0.5}, {"order": "parallel spins", "energy_meV_per_magnetic_atom": 0}, {"order": "spins opposed in none of the Cr–Cr pairs at 3.76 Å, all at 10.08 Å and all at 11.22 Å", "energy_meV_per_magnetic_atom": 0.0}, {"order": "spins opposed in none of the Cr–Cr pairs at 3.76 Å, all at 10.08 Å and none at 11.22 Å", "energy_meV_per_magnetic_atom": 0.5}, {"order": "spins opposed in all of the Cr–Cr pairs at 3.76 Å, none at 10.08 Å and all at 11.22 Å", "energy_meV_per_magnetic_atom": 39}]}, "structure": {"cell": {"a": 10.077, "b": 3.984, "c": 14.087, "beta": 104.81}, "sites": [["Bi", "2e", 0.1132, 0.25, 0.1313], ["Bi", "2e", 0.3436, 0.25, 0.8986], ["Bi", "2e", 0.6464, 0.25, 0.4494], ["Cr", "2e", 0.0427, 0.25, 0.6171], ["Se", "2e", 0.114, 0.25, 0.4603], ["Se", "2e", 0.453, 0.25, 0.1024], ["Se", "2e", 0.5293, 0.25, 0.6384], ["Se", "2e", 0.7985, 0.25, 0.3046], ["Se", "2e", 0.8422, 0.25, 0.0332], ["Se", "2e", 0.8951, 0.25, 0.7379]], "relaxed_in": "r²SCAN+rVV10", "starting_structure": "a calculated one from the Alexandria database"}, "ground_state": {"method": "r²SCAN+rVV10", "program": "dft", "energy_above_hull_meV_per_atom": 51}, "notes_on_the_results": {"notes": ["By their coarse meshes of k-points, the list's energies can be several meV off.", "The magnetic order is undecided, since the lowest states are too close to rank with confidence. One of them has a net moment of 3.0 μB per formula unit, and the values are for another. Spins are parallel out to 10.84 Å, and opposed in all of the Cr–Cr pairs at 11.22 Å and in none at 11.95 Å. The spins form (001) layers 3.2 to 10.4 Å apart, two up and two down.", "This is the lowest state found from 12 collinear starts. The list's distances and energies, per Cr, are from rougher runs with fewer k-points, on the structure relaxed from parallel spins. With the full k-points, and relaxed only where that promised a gain, this state lies 0.6 meV per Cr below parallel spins. Relaxing this order promised next to no gain, so its structure is the one to which the parallel start relaxed. The gap depends on the order: in r²SCAN+rVV10 and on the same k-points, another state, with a net moment of 3.0 μB per formula unit, has a gap that is 0.09 eV narrower. In the rougher runs, an opposed order at 0.0 meV per Cr has a gap in r²SCAN+rVV10 that is 0.19 eV wider than parallel spins'. The list leaves out further states, from +24 up."]}}